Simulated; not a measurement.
{"material": "amorphous Ta₀.₇Ho₀.₃O₂.₂ on Ge", "family": "amorphous insulators on silicon, germanium and other cubic channels", "design": {"channel": "Ge", "host": "Ta", "guest": "Ho", "share": 0.3, "nitrogen": 0}, "what": "one cell of amorphous Ta₀.₇Ho₀.₃O₂.₂", "formula": "Ho9Ta21O66", "method": "Quenched from the melt with the learned potential PET-MAD, which also gave the vibrations, and relaxed with its cell in r²SCAN (our DFT code). The gap with vibrations is from one snapshot, so its difference from the gap at rest is noisy. A gap is at Γ. It passes over one filled level for every 20 anions, and up to as many empty ones that are spread over fewer than ten atoms. The optical permittivity is from r²SCAN in VASP.", "check_against_measurements": {"summary": "This method failed its check, against internal photoemission from one group on 12 channels and photoemission from seven groups on silicon. Between channels, a change in the insulator's conduction edge over the channel's valence edge was 0.68 eV off (root mean square), where 0.5 was allowed and predicting no change gives 0.70. A change of insulator was 0.69 eV off for electrons, against 0.64, and 0.87 for holes, against 0.92. Without silica, both were about twice as far off as predicting no change. Against internal photoemission, the conduction edges of insulators other than silica lay 0.5 eV too low on silicon, on average, and 0.5 eV too high on germanium. Barriers for holes were 0.7 eV too high on average, and Al₂O₃'s and HfO₂'s on silicon 0.9 to 2.3 eV too high. Nine of the alloy channels weren't compared, SiGe among them. The channel's gap, which the barrier for electrons subtracts, is unchecked, as are the density, the permittivity and the bonds.", "properties": {}}, "known_limit": "Where our DFT code holds a lanthanide's 4f shell in the core, it uses pslibrary's PAW files with an added f projector. That projector was set by agreement with VASP, so a repeat in VASP isn't wholly independent.", "caveats": ["The learned potential treated Ho as Y. DFT has Ho with its 4f shell in the core, so the edges leave out any 4f levels.", "By our own rule, a cell is partly crystallised if its cations' strongest Bragg peak is over half a perfect crystal's. Glassy ones have 0.15 to 0.4 of it, and some lie between.", "The hybrid's gaps of these glasses can miss those of real films by about 2 eV either way. Silica's is 9.9 eV against a measured 8.9 (Afanas'ev and Stesmans, 2000)."], "quench_ps": 13.8, "partly_crystallised": false, "density_g_cm3": 7.721, "optical_permittivity_zz": 3.866, "gap_ev": {"r2scan": 4.191, "hse06": 5.278, "dielectric_dependent_pbe0": 6.132, "dielectric_dependent_pbe0_with_vibrations": 5.791}, "cations": {"Ho": {"anions_around": 7.111, "median_bond_angstrom": 2.285}, "Ta": {"anions_around": 5.762, "median_bond_angstrom": 1.972}}, "largest_force_left_ev_angstrom": 0.08, "structure_from_learned_potential": {"lattice_angstrom": [[11.292, 0.0, 0.0], [0.0, 11.292, 0.0], [0.0, 0.0, 11.292]], "sites_fractional": [["O", 0.5271, 0.3847, 0.1424], ["Ta", 0.2985, 0.597, 0.3184], ["O", 0.3682, 0.4721, 0.6156], ["O", 0.3286, 0.8868, 0.7981], ["Ta", 0.8543, 0.3476, 0.8796], ["Ta", 0.4514, 0.827, 0.2243], ["O", 0.5357, 0.2745, 0.5878], ["O", 0.6416, 0.0876, 0.4631], ["O", 0.7206, 0.3055, 0.4193], ["O", 0.5037, 0.9107, 0.3575], ["Ta", 0.6003, 0.7383, 0.8721], ["O", 0.552, 0.0562, 0.9825], ["Ta", 0.2833, 0.5117, 0.9746], ["O", 0.1695, 0.148, 0.7734], ["O", 0.1001, 0.4036, 0.2008], ["Ho", 0.327, 0.3157, 0.2071], ["Ta", 0.2693, 0.0143, 0.7176], ["O", 0.5458, 0.665, 0.7418], ["Ta", 0.9032, 0.8953, 0.9391], ["O", 0.9345, 0.251, 0.7799], ["O", 0.9523, 0.4606, 0.4671], ["Ho", 0.9802, 0.6118, 0.92], ["O", 0.5568, 0.9174, 0.7991], ["O", 0.4704, 0.7959, 0.966], ["O", 0.5944, 0.7789, 0.1611], ["O", 0.4308, 0.5599, 0.9359], ["O", 0.8493, 0.1467, 0.5357], ["O", 0.2157, 0.9461, 0.3443], ["O", 0.1207, 0.6155, 0.3119], ["O", 0.8676, 0.9948, 0.7864], ["Ho", 0.8157, 0.8006, 0.1926], ["O", 0.6657, 0.5214, 0.2664], ["O", 0.8926, 0.3534, 0.2469], ["O", 0.6833, 0.227, 0.2071], ["O", 0.2861, 0.6859, 0.4539], ["O", 0.711, 0.8922, 0.5836], ["O", 0.2008, 0.6952, 0.6925], ["O", 0.9912, 0.7795, 0.813], ["O", 0.1696, 0.6206, 0.9439], ["Ta", 0.2622, 0.2016, 0.9205], ["Ho", 0.3841, 0.6604, 0.6355], ["Ho", 0.549, 0.5747, 0.1047], ["O", 0.3107, 0.5104, 0.142], ["O", 0.9112, 0.7468, 0.028], ["O", 0.3877, 0.2471, 0.0238], ["Ta", 0.6127, 0.3558, 0.2946], ["O", 0.7793, 0.9678, 0.3148], ["Ta", 0.4261, 0.9631, 0.9428], ["Ta", 0.6606, 0.9304, 0.4233], ["O", 0.7091, 0.7587, 0.3667], ["O", 0.1123, 0.943, 0.6824], ["O", 0.9601, 0.6444, 0.6221], ["O", 0.7349, 0.5818, 0.5387], ["O", 0.2387, 0.1587, 0.274], ["O", 0.6917, 0.3369, 0.8955], ["Ta", 0.1324, 0.8004, 0.3427], ["Ho", 0.83, 0.1617, 0.3298], ["O", 0.0848, 0.1149, 0.4908], ["O", 0.5205, 0.7083, 0.506], ["O", 0.1379, 0.2172, 0.0434], ["Ho", 0.5993, 0.2334, 0.0272], ["O", 0.6719, 0.6283, 0.9712], ["O", 0.022, 0.8538, 0.2375], ["O", 0.267, 0.0368, 0.9866], ["O", 0.0592, 0.8095, 0.4894], ["O", 0.295, 0.2417, 0.5054], ["Ho", 0.1395, 0.0245, 0.144], ["O", 0.6785, 0.1216, 0.7137], ["O", 0.7971, 0.9404, 0.0534], ["O", 0.9884, 0.1427, 0.2091], ["O", 0.2816, 0.7588, 0.2289], ["O", 0.3821, 0.1089, 0.8176], ["O", 0.4646, 0.6438, 0.2832], ["Ta", 0.6207, 0.6212, 0.417], ["O", 0.4018, 0.9434, 0.1224], ["Ta", 0.4165, 0.3598, 0.5094], ["O", 0.8952, 0.6085, 0.2425], ["Ta", 0.9916, 0.2853, 0.1161], ["O", 0.4696, 0.2776, 0.3411], ["O", 0.0349, 0.9722, 0.9908], ["O", 0.8666, 0.2333, 0.0157], ["O", 0.3103, 0.4401, 0.3703], ["Ta", 0.067, 0.7731, 0.6634], ["Ta", 0.7051, 0.9579, 0.7355], ["Ta", 0.9852, 0.4918, 0.3005], ["Ta", 0.8638, 0.5087, 0.6056], ["O", 0.9618, 0.428, 0.9959], ["Ho", 0.9901, 0.1088, 0.6705], ["O", 0.5412, 0.4646, 0.4388], ["O", 0.7505, 0.8161, 0.8347], ["O", 0.2403, 0.3727, 0.89], ["O", 0.7766, 0.3618, 0.6417], ["Ta", 0.2323, 0.1023, 0.4342], ["O", 0.3196, 0.0123, 0.5602], ["Ta", 0.7013, 0.2264, 0.5785], ["O", 0.8829, 0.4994, 0.7843]]}, "structure_after_r2scan": {"lattice_angstrom": [[11.286, 0.285, 0.142], [0.285, 11.432, -0.4], [0.142, -0.4, 10.591]], "sites_fractional": [["O", 0.5403, 0.3359, 0.1313], ["Ta", 0.3178, 0.5916, 0.3173], ["O", 0.3687, 0.4952, 0.6307], ["O", 0.3458, 0.8723, 0.7858], ["Ta", 0.848, 0.3614, 0.8614], ["Ta", 0.4466, 0.8036, 0.18], ["O", 0.5364, 0.2932, 0.6183], ["O", 0.6257, 0.0975, 0.4717], ["O", 0.7279, 0.303, 0.4352], ["O", 0.5182, 0.9015, 0.3089], ["Ta", 0.6257, 0.7389, 0.9285], ["O", 0.4874, 0.1132, 0.0469], ["Ta", 0.2675, 0.4783, 0.9712], ["O", 0.1695, 0.1416, 0.7327], ["O", 0.1147, 0.3895, 0.1847], ["Ho", 0.3501, 0.3061, 0.2086], ["Ta", 0.2793, 0.9995, 0.7076], ["O", 0.5297, 0.6924, 0.8068], ["Ta", 0.8922, 0.9035, 0.9354], ["O", 0.9417, 0.247, 0.7768], ["O", 0.9857, 0.4658, 0.4769], ["Ho", 0.9485, 0.6148, 0.9758], ["O", 0.5525, 0.9623, 0.8234], ["O", 0.546, 0.8759, 0.0361], ["O", 0.5206, 0.6784, 0.0755], ["O", 0.4033, 0.5284, 0.9063], ["O", 0.8432, 0.1397, 0.5451], ["O", 0.2161, 0.9519, 0.3494], ["O", 0.1382, 0.6083, 0.3163], ["O", 0.891, 0.948, 0.7432], ["Ho", 0.8756, 0.7883, 0.2616], ["O", 0.6598, 0.5005, 0.2459], ["O", 0.9059, 0.36, 0.2617], ["O", 0.7147, 0.2085, 0.2125], ["O", 0.2814, 0.7132, 0.4579], ["O", 0.6815, 0.9039, 0.5847], ["O", 0.1737, 0.6908, 0.687], ["O", 0.9884, 0.7664, 0.8499], ["O", 0.1404, 0.5872, 0.9829], ["Ta", 0.238, 0.2195, 0.8834], ["Ho", 0.3774, 0.6813, 0.679], ["Ho", 0.5694, 0.4922, 0.0311], ["O", 0.3318, 0.502, 0.1496], ["O", 0.8528, 0.7969, 0.0623], ["O", 0.3285, 0.3078, 0.0073], ["Ta", 0.6241, 0.3462, 0.2949], ["O", 0.792, 0.9661, 0.3257], ["Ta", 0.4231, 0.9939, 0.9583], ["Ta", 0.6498, 0.9435, 0.4162], ["O", 0.7034, 0.7542, 0.3622], ["O", 0.1247, 0.9305, 0.6819], ["O", 0.9232, 0.6694, 0.6233], ["O", 0.744, 0.5603, 0.5153], ["O", 0.2518, 0.1538, 0.2643], ["O", 0.6835, 0.3549, 0.9152], ["Ta", 0.1588, 0.8023, 0.3589], ["Ho", 0.8535, 0.1583, 0.3428], ["O", 0.0789, 0.1309, 0.4761], ["O", 0.5242, 0.6953, 0.5427], ["O", 0.1036, 0.224, 0.9912], ["Ho", 0.6641, 0.1895, 0.0156], ["O", 0.7184, 0.6039, 0.9629], ["O", 0.0573, 0.8374, 0.224], ["O", 0.2543, 0.0583, 0.9727], ["O", 0.0358, 0.8125, 0.4836], ["O", 0.2995, 0.2526, 0.5156], ["Ho", 0.1523, 0.0066, 0.1406], ["O", 0.6937, 0.1344, 0.741], ["O", 0.7598, 0.0173, 0.9436], ["O", 0.9996, 0.1426, 0.2015], ["O", 0.2901, 0.7426, 0.2176], ["O", 0.3778, 0.1111, 0.8068], ["O", 0.4735, 0.6575, 0.3032], ["Ta", 0.6147, 0.6224, 0.4145], ["O", 0.3409, 0.9123, 0.0986], ["Ta", 0.4191, 0.3713, 0.5237], ["O", 0.9267, 0.6002, 0.2119], ["Ta", 0.9791, 0.2782, 0.1059], ["O", 0.4839, 0.2738, 0.3516], ["O", 0.0158, 0.9776, 0.9999], ["O", 0.8551, 0.2336, 0.0018], ["O", 0.3159, 0.4416, 0.3799], ["Ta", 0.0423, 0.7797, 0.6762], ["Ta", 0.7034, 0.9662, 0.7541], ["Ta", 0.0146, 0.4891, 0.295], ["Ta", 0.8733, 0.5168, 0.6064], ["O", 0.9382, 0.4268, 0.0028], ["Ho", 0.9912, 0.0927, 0.6621], ["O", 0.5433, 0.4647, 0.4407], ["O", 0.7442, 0.8132, 0.8333], ["O", 0.2108, 0.3743, 0.8313], ["O", 0.7775, 0.3728, 0.6717], ["Ta", 0.2363, 0.1173, 0.4343], ["O", 0.3328, 0.0129, 0.5438], ["Ta", 0.6993, 0.2359, 0.5981], ["O", 0.9055, 0.5093, 0.79]]}, "run_times": ["r²SCAN and HSE06 on the channel's crystal in our DFT code (8 atoms): 44 s on 16 vCPUs (Intel Xeon).", "melt, quench and vibrations of the glass with PET-MAD, 6 runs (96 atoms): 1,197 to 1,975 s each on 4 vCPUs (AMD EPYC).", "r²SCAN relaxation of the glass in our DFT code, 6 runs (96 atoms): 202 to 640 s each on 16 vCPUs (AMD EPYC, Intel Xeon).", "levels of the glass in our DFT code, once with HSE06 and twice with dielectric-dependent PBE0, 6 runs (96 atoms): 179 to 404 s each on 16 vCPUs (AMD EPYC, Intel Xeon).", "melt and quench of the insulator on the channel with PET-MAD, 10 runs (232 atoms): 652 to 1,073 s each on 16 vCPUs (AMD EPYC, Intel Xeon).", "r²SCAN relaxation of the stack in our DFT code, 10 runs (232 atoms): 427 to 1,250 s each on 16 vCPUs (AMD EPYC, Intel Xeon)."]}